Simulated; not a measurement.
{"formula": "Co2Ni5Cu2", "space_group": "C2/m", "property": "plasma frequency and Fermi velocity", "method": {"name": "r²SCAN", "program": "The DFT code and BoltzTraP2 26.3.1", "known_error": "In our tests on 28 metals, its plasma frequencies missed the measured ones by 13% in the median and were mostly too high, most of all in the magnets Fe and FeSn, at 1.7 and 2.6 times the measured."}, "notes": ["BoltzTraP2 interpolated the bands from 12826 irreducible k-points. The sums over the Fermi surface are at 300 K, without spin–orbit coupling. The plasma frequency is Drude's, unscreened. All electrons are taken to have one mean free path λ, which isn't calculated. Correlations that make electrons heavier are left out.", "These are the figures of the magnetic order that is given, and can change much with that order.", "The remaining notes are on the crystal's structure and ground state.", "r²SCAN puts the magnetic metals Cr, Fe and Co too low in energy beside many of their compounds, so one that has been made can seem unstable, most of all where that element is among its competing phases.", "r²SCAN can give a metal moments that are too large, or that the real one lacks, and can choose the wrong order."], "structure": {"cell": {"a": 7.9, "b": 3.474, "c": 7.476, "beta": 109.34}, "sites": [["Co", "4i", 0.3301, 0, 0.1078], ["Ni", "2a", 0, 0, 0], ["Ni", "4i", 0.0054, 0, 0.6696], ["Ni", "4i", 0.3393, 0, 0.7854], ["Cu", "4i", 0.3318, 0, 0.4446]], "relaxed_in": "r²SCAN", "starting_structure": "a calculated one from the Alexandria database"}, "values": {"plasma_frequency_eV": 5.91, "rms_fermi_velocity_1e5_m_per_s": 4.28, "resistivity_times_mean_free_path_1e-16_ohm_m2": 8.95, "lowest_plasma_frequency_eV": 5.84, "highest_plasma_frequency_eV": 6.03, "resistivity_times_mean_free_path_along_best_axis_1e-16_ohm_m2": 8.43, "resistivity_times_mean_free_path_along_worst_axis_1e-16_ohm_m2": 9.85, "spin_polarisation_of_current_percent": 74}, "ground_state": {"method": "r²SCAN", "program": "dft", "energy_above_hull_meV_per_atom": 51, "magnetic_order": "ferromagnetic"}, "notes_on_the_results": {"notes": ["The plasma frequency is 6.03 eV at 17° from [101], 5.87 at 14° from [10−1] and 5.84 along b, with a root mean square of 5.91.", "The resistivity times λ is 8.43 × 10⁻¹⁶ Ω m² along b, 8.69 at 14° from [101] and 9.85 at 10° from [10−1], with a harmonic mean of 8.95.", "The mean plasma frequency is 5.52 eV for the majority spin and 2.12 eV for the minority spin, which add in squares. In these sums the two spins have 0.15 and 0.64 states per eV and atom, with root-mean-square velocities of 9.23 and 1.70 × 10⁵ m/s. With one relaxation time, the current's spin polarisation is 74%, in favour of the majority spin."]}, "run_times": {"this_property": ["r²SCAN single point with band energies, 54 runs (9 atoms, 1,152 k-points, spin-polarised): from 27 s to 63 s (both of those: bands at 414 k-points) on 16 vCPUs (AMD EPYC), summing to 37 min.", "BoltzTraP2, band interpolation and Boltzmann transport, 3 runs (9 atoms, 16 bands): from 27 s (221 irreducible k-points) to 39 s (1,593 irreducible k-points) on 4 vCPUs (AMD EPYC), summing to 97 s.", "BoltzTraP2, band interpolation and Boltzmann transport, 2 runs (9 atoms, 16 bands): 85 s (4,591 irreducible k-points) and 8.8 min (12,826 irreducible k-points) on 32 vCPUs.", "Together these used 15 vCPU-hours."]}}